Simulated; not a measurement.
{"subject": "A step of wet etching: the Ge–Si bond of Ge(SiH₃)(OH)₂–SiH₃, attacked in water by peracetic acid with HF, as an oxidant, with 3 further water molecules", "context": "The cluster is a free molecule that stands for one site of SiGe, with no lattice to hold it. The etchant is met in mixtures of HF, H₂O₂ and acetic acid. Clusters and etchants are crossed systematically, so this needn't be a workable etch, and one step's rate isn't a film's etch rate.", "cluster_smiles": "[OH][Ge:1]([OH])([SiH3])[SiH3:2]", "etchant_smiles": "[OH:3][O:4]C(C)=O.F", "numbered_atoms": "1 is the centre, 2 leaves it, and 3 or an atom like it attacks, and parts from 4. Protons on N, O, S and halogens are free to move, so the names are of the starting forms.", "total_charge": 0, "method": {"search": "A learned potential (OrbMol-v2), with a correction for the solvent that we fitted to DFT, searched at random for the complexes, intermediates and saddles, with protons passing directly or by way of the other molecules. It kept only paths on which the named etchant breaks the named bond, though a water may bind the centre too, and which leave the cluster's other bonds whole. So an attack by another of the molecules, on another bond or on a capping group may be faster. Most of that search ran on a quicker network that we taught to copy the potential, which then refined the lowest. All structures are closed shells, so no path by way of radicals, or of the solid's own electrons and holes, was searched.", "structures_and_vibrations": "B3LYP-D4 in PySCF, in a C-PCM continuum of water with SMD's radii (but at least 2 Å for metals), then converged the lowest candidates, followed each saddle downhill to both its ends by relaxations in short steps, and gave the vibrations, by differences of its forces. Its basis is def2-SVP on H to F, and def2-TZVP on heavier atoms without the main groups' f functions, with diffuse functions on N, chalcogens and halogens. Every structure, vibration and energy here is from DFT or beyond. ", "energies": "Final energies are single points by PySCF, in the def2-TZVPD basis with density fitting, in SMD's continuum of water at 25 °C, with SMD18's radii for Br and I and at least 2 Å for each metal. Elements past Kr have def2's scalar-relativistic core potentials, and there is no other relativity, no spin–orbit coupling and no counterpoise correction. The second continuum is C-PCM, with 1.2 times the van der Waals radii (1.32 Å for H, and at least 2.4 Å for metals) and no surface tensions. The values in a vacuum are on the same structures. There most ions with two or more negative charges don't bind their last electrons, which only the basis holds in. CCSD(T) is a composite estimate of its basis limit in a vacuum, with ωB97M-V's solvation energy added: Hartree–Fock in quadruple zeta, MP2's correlation extrapolated from triple and quadruple zeta (both by PySCF), and Psi4's DLPNO-CCSD(T) less its local MP2 in triple zeta, with its normal cut-offs, but for a tight one on pairs and looser ones on triples. The bases are jun-cc-pV(n+d)Z for H, B to F and Al to Cl, cc-pwCVnZ for the d block, and aug-cc-pwCVnZ less its highest diffuse shell for the heavier p block, with core potentials from Cu on. The d block's outer cores and the heavier p block's d shells are correlated, and other cores are frozen. On 14 small reactions of ours, the local approximation was 0.014 eV (0.6% of their mean size) from canonical CCSD(T) on average, and at most 0.04 eV (3%), and bound every complex a little too weakly.", "charges_and_bond_orders": "Charges, Wiberg's bond orders (both in intrinsic atomic orbitals) and frontier levels are ωB97M-V's in SMD. Atoms are numbered by their lines in that point's own structure, and angles are in degrees.", "free_energies": "A free energy adds to each method's energy the zero-point and thermal terms of a rigid rotor and harmonic oscillator, with Grimme's free-rotor entropy for soft modes, at 1 mol/L. Each state is the lowest arrangement that was found for it, with no symmetry number or entropy of conformers, so values are for one bond. Changes of conformer and of hydrogen bonds, the moves of protons away from an intermediate's centre or within the reactants' and products' complexes, and a metal's uptake of water are all taken to be fast.", "barriers_and_rates": "The barrier is the largest rise in free energy along the path, from the separate reactants, their complex, or any intermediate that is reached before that rise's top. B3LYP-D4, with estimated thermal terms, judges which minima off the path are so reached. But where such a minimum seemed deep enough to raise the barrier, and its way in lay within about 30 kJ/mol of that top, ωB97M-V at 25 °C settles it for all methods. Every method's barrier is along the path that is lowest by ωB97M-V, which needn't be its own lowest. Rates are Eyring's, with no tunnelling or recrossing. The continuum is that of pure water at 25 °C at every temperature, which is a rough stand-in for a hot or concentrated bath, and its own entropy is counted in the energy. Bringing molecules together costs a gas's entropy here, so a barrier from the separate reactants probably grows too fast with temperature, by roughly 15 kJ/mol in 100 K, and these rates give no reliable activation energy."}, "known_errors": "These calculations missed their check against measurements, in every method. On 31 measured rates of molecules in water, ωB97M-V's barriers are 13 kJ/mol (17%) off on average, which is over a hundredfold in rate. It orders 49 of 53 clearly different pairs of molecules' rates rightly, but its differences are about as far off as the measured ones are large. Against 19 etch rates of Si, Ge and their compounds, each taken as one site's barrier, it's 27 kJ/mol (30%) off, and orders only 16 of 21 clear pairs rightly, so it doesn't predict selectivities. Its 22 activation energies are 30 kJ/mol (51%) too low on average. No molecule tested an oxidation, fluoride's attack on Si, or any bond of Si or Ge but Si–O, and nothing tested HfO₂, ZrO₂, a low-k film or any III–V compound but AlN. For bonds of Ge, ωB97M-V rightly makes SiGe slower than Si in TMAH, but with a barrier 40 kJ/mol (46%) too high. That of Ge in H₂O₂ is 57 (83%) too high, which wrongly makes it slower than Si there, though it really etches far faster. In our oxidations by peroxides, ωB97M-V is on average 14 kJ/mol (about 12% of the barrier) above CCSD(T) at 100 highest saddles whose O–O is over 1.7 Å, by up to 49, but on average level with it at 292 shorter ones. So a barrier with a long O–O is probably too high, and its choice between two mechanisms with unlike O–O lengths is unreliable. The products' complex is the lowest oxidised form that was found, which may lie further steps beyond the last saddle. In our own tests, three new searches in place of the one, with an earlier and less thorough way of following them up, moved 102 barriers by 4 kJ/mol (6%) on average, 13 of them by over 10, and by at most 26. Converging and vibrating the structures again in a triple-zeta basis on every atom moved 21 smaller cases' barriers by 1.2 kJ/mol (1.4%) on average, and by at most 4. The forces leave out the grid's response. Adding it, on a finer grid, moved 34 structures' free energies by 0.3 kJ/mol on average (0.4% of a typical barrier), and by at most 3.", "separate_reactants": {"about": "The zero of every level is the cluster alone at 1 mol/L, and the etchant together with its waters at 1 mol/L, each in the continuum. That leaves out the coming together of C₂H₄O₃ and HF from a dilute bath, whose free energy is +7 kJ/mol by ωB97M-V at 1 mol/L, from three waters round each.", "cluster": {"centre": "Ge2", "centre's_charge": 0.85, "centre's_neighbours": [{"atoms": "Ge2–Si5", "group": "SiH₃, which leaves", "length_ang": 2.409, "bond_order": 0.93, "charge": 0.41}, {"atoms": "Ge2–O1", "group": "OH", "length_ang": 1.83, "bond_order": 0.74, "charge": -0.89, "hydrogen_bonds_accepted": 0, "angle_from_the_leaving_atom": 109}, {"atoms": "Ge2–O3", "group": "OH", "length_ang": 1.83, "bond_order": 0.74, "charge": -0.89, "hydrogen_bonds_accepted": 0, "angle_from_the_leaving_atom": 110}, {"atoms": "Ge2–Si4", "group": "SiH₃", "length_ang": 2.398, "bond_order": 0.96, "charge": 0.44, "angle_from_the_leaving_atom": 123}], "highest_filled_eV": -9.511, "lowest_empty_eV": 0.824}, "etchant_with_its_waters": {"molecules": "C₂H₄O₃ + HF + 3 H₂O", "highest_filled_eV": -11.069}}, "mechanism": "oxidation in several steps", "lowest_path_found": [{"point": "the reactants' complex", "molecules": "GeSi₂H₈O₂ + C₂H₄O₃ + HF + 3 H₂O", "free_energy_at_25_C_kJ_per_mol": {"ωB97M-V": 20.3, "PBE0-D3(BJ)": 16.1, "r²SCAN-D4": 19.5, "LC-ωPBE-D3(BJ)": 20.1, "ωB97M-V in C-PCM": 22.4}, "energy_without_thermal_terms_by_ωB97M-V_kJ_per_mol": -42.9, "centre": "Ge2", "centre's_charge": 0.82, "centre's_neighbours": [{"atoms": "Ge2–Si5", "group": "SiH₃, which leaves", "length_ang": 2.408, "bond_order": 0.95, "charge": 0.45}, {"atoms": "Ge2–O1", "group": "OH", "length_ang": 1.828, "bond_order": 0.75, "charge": -0.82, "hydrogen_bonds_accepted": 1, "angle_from_the_leaving_atom": 111}, {"atoms": "Ge2–O3", "group": "OH", "length_ang": 1.857, "bond_order": 0.67, "charge": -0.78, "hydrogen_bonds_accepted": 2, "angle_from_the_leaving_atom": 103}, {"atoms": "Ge2–Si4", "group": "SiH₃", "length_ang": 2.405, "bond_order": 0.95, "charge": 0.45, "angle_from_the_leaving_atom": 125}]}, {"point": "saddle 1", "what": "Between the two ends of its descents, Si5–O6 forms.", "unstable_mode_per_cm": "41i", "that_mode_mostly_changes": ["Si5–O6"], "free_energy_at_25_C_kJ_per_mol": {"ωB97M-V": 78.8, "PBE0-D3(BJ)": 76.1, "r²SCAN-D4": 73.9, "LC-ωPBE-D3(BJ)": 79.3, "ωB97M-V in C-PCM": 84.8}, "energy_without_thermal_terms_by_ωB97M-V_kJ_per_mol": 19.1, "centre": "Ge2", "centre's_charge": 0.81, "centre's_neighbours": [{"atoms": "Ge2–Si5", "group": "SiH₃, which leaves", "length_ang": 2.395, "bond_order": 0.94, "charge": 0.5}, {"atoms": "Ge2–O1", "group": "OH", "length_ang": 1.842, "bond_order": 0.71, "charge": -0.8, "hydrogen_bonds_accepted": 1, "angle_from_the_leaving_atom": 110}, {"atoms": "Ge2–O3", "group": "OH", "length_ang": 1.87, "bond_order": 0.67, "charge": -0.78, "hydrogen_bonds_accepted": 1, "angle_from_the_leaving_atom": 104}, {"atoms": "Ge2–Si4", "group": "SiH₃", "length_ang": 2.41, "bond_order": 0.94, "charge": 0.44, "angle_from_the_leaving_atom": 124}], "other_changing_bonds": [{"atoms": "Si5–O6", "length_ang": 2.554, "bond_order": 0.1}]}, {"point": "intermediate 1", "what": "an intermediate with the bond whole", "molecules": "GeSi₂C₂H₁₁O₅⁻ + HF + H₃O⁺ + 2 H₂O", "free_energy_at_25_C_kJ_per_mol": {"ωB97M-V": 67.8, "PBE0-D3(BJ)": 62.2, "r²SCAN-D4": 55.6, "LC-ωPBE-D3(BJ)": 72.8, "ωB97M-V in C-PCM": 67.0}, "energy_without_thermal_terms_by_ωB97M-V_kJ_per_mol": 3.0, "centre": "Ge2", "centre's_charge": 0.77, "centre's_neighbours": [{"atoms": "Ge2–Si5", "group": "SiH₃(O), which leaves", "length_ang": 2.449, "bond_order": 0.83, "charge": 0.58}, {"atoms": "Ge2–O1", "group": "OH", "length_ang": 1.867, "bond_order": 0.67, "charge": -0.82, "hydrogen_bonds_accepted": 1, "angle_from_the_leaving_atom": 115}, {"atoms": "Ge2–O3", "group": "OH", "length_ang": 1.865, "bond_order": 0.68, "charge": -0.77, "hydrogen_bonds_accepted": 1, "angle_from_the_leaving_atom": 105}, {"atoms": "Ge2–Si4", "group": "SiH₃", "length_ang": 2.419, "bond_order": 0.94, "charge": 0.42, "angle_from_the_leaving_atom": 125}]}, {"point": "saddle 2", "what": "Between the two ends of its descents, Ge2–O6 forms, Ge2–Si5 breaks, O6–O7 breaks and H15 moves from O13 to O10.", "unstable_mode_per_cm": "178i", "that_mode_mostly_changes": ["Si5–O6", "Ge2–Si5", "O6–O7", "Ge2–O6"], "free_energy_at_25_C_kJ_per_mol": {"ωB97M-V": 73.4, "PBE0-D3(BJ)": 65.1, "r²SCAN-D4": 48.5, "LC-ωPBE-D3(BJ)": 87.2, "ωB97M-V in C-PCM": 74.9}, "energy_without_thermal_terms_by_ωB97M-V_kJ_per_mol": 12.2, "centre": "Ge2", "centre's_charge": 0.71, "centre's_neighbours": [{"atoms": "Ge2–Si5", "group": "SiH₃(O), which leaves", "length_ang": 2.572, "bond_order": 0.64, "charge": 0.69}, {"atoms": "Ge2–O1", "group": "OH", "length_ang": 1.889, "bond_order": 0.65, "charge": -0.82, "hydrogen_bonds_accepted": 1, "angle_from_the_leaving_atom": 115}, {"atoms": "Ge2–O3", "group": "OH", "length_ang": 1.885, "bond_order": 0.66, "charge": -0.77, "hydrogen_bonds_accepted": 1, "angle_from_the_leaving_atom": 104}, {"atoms": "Ge2–Si4", "group": "SiH₃", "length_ang": 2.435, "bond_order": 0.94, "charge": 0.4, "angle_from_the_leaving_atom": 129}, {"atoms": "Ge2–O6", "group": "O(O)(Si)", "length_ang": 2.662, "bond_order": 0.12, "charge": -0.54, "hydrogen_bonds_accepted": 1, "angle_from_the_leaving_atom": 41}], "other_changing_bonds": [{"atoms": "Si5–O6", "length_ang": 1.824, "bond_order": 0.46}, {"atoms": "O6–O7", "length_ang": 1.498, "bond_order": 0.88}]}, {"point": "the products' complex", "molecules": "GeSi₂H₈O₃ + C₂H₄O₂ + HF + 3 H₂O", "free_energy_at_25_C_kJ_per_mol": {"ωB97M-V": -448.1, "PBE0-D3(BJ)": -431.5, "r²SCAN-D4": -437.4, "LC-ωPBE-D3(BJ)": -446.5, "ωB97M-V in C-PCM": -448.6}, "energy_without_thermal_terms_by_ωB97M-V_kJ_per_mol": -507.9, "centre": "Ge2", "centre's_charge": 1.31, "centre's_neighbours": [{"atoms": "Ge2–Si5", "group": "SiH₃(O), which leaves", "length_ang": 3.204, "bond_order": 0, "charge": 1.01}, {"atoms": "Ge2–O1", "group": "OH", "length_ang": 1.81, "bond_order": 0.71, "charge": -0.82, "hydrogen_bonds_accepted": 2}, {"atoms": "Ge2–O3", "group": "OH", "length_ang": 1.791, "bond_order": 0.8, "charge": -0.88, "hydrogen_bonds_accepted": 0}, {"atoms": "Ge2–Si4", "group": "SiH₃", "length_ang": 2.39, "bond_order": 0.92, "charge": 0.45}, {"atoms": "Ge2–O6", "group": "O(Si)", "length_ang": 1.793, "bond_order": 0.72, "charge": -0.98, "hydrogen_bonds_accepted": 0}], "imaginary_modes_counted_as_real_per_cm": ["55i"]}], "barrier": {"at_25_C_kJ_per_mol": {"ωB97M-V": 78.8, "PBE0-D3(BJ)": 76.1, "r²SCAN-D4": 73.9, "LC-ωPBE-D3(BJ)": 87.2, "ωB97M-V in C-PCM": 84.8}, "range_over_the_methods_kJ_per_mol": 13.3, "that_range_as_percent_of_ωB97M-V's_barrier": 17, "by_ωB97M-V_it_runs": "from the separate reactants to saddle 1", "its_parts_by_ωB97M-V_kJ_per_mol": {"energy_in_a_vacuum": 30.4, "the_continuum": -11.3, "zero_point_energy": 3.6, "thermal_enthalpy": -1.1, "minus_T_times_entropy": 57.2}, "the_same_rise_by_the_structures'_B3LYP-D4_kJ_per_mol": 67.4}, "rates": [{"celsius": 25, "barrier_by_ωB97M-V_kJ_per_mol": 78.8, "log10_of_the_rate_per_second_with_1_mol_per_L_of_etchant_with_its_parts_together": {"ωB97M-V": -1.0, "PBE0-D3(BJ)": -0.5, "r²SCAN-D4": -0.2, "LC-ωPBE-D3(BJ)": -2.5, "ωB97M-V in C-PCM": -2.1}}, {"celsius": 80, "barrier_by_ωB97M-V_kJ_per_mol": 90.0, "log10_of_the_rate_per_second_with_1_mol_per_L_of_etchant_with_its_parts_together": {"ωB97M-V": -0.4, "PBE0-D3(BJ)": 0.0, "r²SCAN-D4": 0.3, "LC-ωPBE-D3(BJ)": -1.7, "ωB97M-V in C-PCM": -1.3}}], "another_path": {"mechanism": "oxidation in several steps", "points": ["the reactants' complex", {"point": "saddle 3", "what": "Between the two ends of its descents, Ge2–O6 forms, H23 moves from O6 to O12 and H28 moves from O12 to F11.", "unstable_mode_per_cm": "884i", "that_mode_mostly_changes": ["O6–H23", "O12–H23", "O12–H28", "F11–H28"], "free_energy_at_25_C_kJ_per_mol": {"ωB97M-V": 73.2, "PBE0-D3(BJ)": 71.7, "r²SCAN-D4": 64.1, "LC-ωPBE-D3(BJ)": 72.2, "ωB97M-V in C-PCM": 83.6}, "energy_without_thermal_terms_by_ωB97M-V_kJ_per_mol": 30.0, "centre": "Ge2", "centre's_charge": 0.82, "centre's_neighbours": [{"atoms": "Ge2–Si5", "group": "SiH₃, which leaves", "length_ang": 2.409, "bond_order": 0.94, "charge": 0.45}, {"atoms": "Ge2–O1", "group": "OH", "length_ang": 1.836, "bond_order": 0.74, "charge": -0.89, "hydrogen_bonds_accepted": 0, "angle_from_the_leaving_atom": 107}, {"atoms": "Ge2–O3", "group": "OH₂", "length_ang": 1.951, "bond_order": 0.53, "charge": -0.67, "hydrogen_bonds_accepted": 0, "angle_from_the_leaving_atom": 105}, {"atoms": "Ge2–Si4", "group": "SiH₃", "length_ang": 2.398, "bond_order": 0.95, "charge": 0.47, "angle_from_the_leaving_atom": 131}, {"atoms": "Ge2–O6", "group": "O(O)", "length_ang": 2.613, "bond_order": 0.12, "charge": -0.48, "hydrogen_bonds_accepted": 1, "angle_from_the_leaving_atom": 82}], "other_changing_bonds": [{"atoms": "O6–H23", "length_ang": 1.236, "bond_order": 0.4}, {"atoms": "F11–H28", "length_ang": 1.124, "bond_order": 0.42}, {"atoms": "O12–H23", "length_ang": 1.184, "bond_order": 0.45}, {"atoms": "O12–H28", "length_ang": 1.226, "bond_order": 0.41}]}, {"point": "intermediate 2", "what": "an adduct", "molecules": "GeSi₂C₂H₁₂O₅ + HF + 3 H₂O", "free_energy_at_25_C_kJ_per_mol": {"ωB97M-V": 21.6, "PBE0-D3(BJ)": 23.1, "r²SCAN-D4": 19.2, "LC-ωPBE-D3(BJ)": 26.6, "ωB97M-V in C-PCM": 18.8}, "energy_without_thermal_terms_by_ωB97M-V_kJ_per_mol": -41.6, "centre": "Ge2", "centre's_charge": 0.8, "centre's_neighbours": [{"atoms": "Ge2–Si5", "group": "SiH₃, which leaves", "length_ang": 2.401, "bond_order": 0.93, "charge": 0.46}, {"atoms": "Ge2–O1", "group": "OH₂", "length_ang": 2.206, "bond_order": 0.31, "charge": -0.74, "hydrogen_bonds_accepted": 0, "angle_from_the_leaving_atom": 87}, {"atoms": "Ge2–O3", "group": "OH", "length_ang": 1.874, "bond_order": 0.64, "charge": -0.75, "hydrogen_bonds_accepted": 2, "angle_from_the_leaving_atom": 115}, {"atoms": "Ge2–Si4", "group": "SiH₃", "length_ang": 2.406, "bond_order": 0.94, "charge": 0.44, "angle_from_the_leaving_atom": 131}, {"atoms": "Ge2–O6", "group": "O(O)", "length_ang": 1.988, "bond_order": 0.5, "charge": -0.53, "hydrogen_bonds_accepted": 0, "angle_from_the_leaving_atom": 90}]}, {"point": "saddle 4", "what": "Between the two ends of its descents, Si5–O6 forms, Ge2–Si5 breaks, O6–O7 breaks, H16 moves from O3 to O10 and H27 moves from F11 to O3.", "unstable_mode_per_cm": "505i", "that_mode_mostly_changes": ["O6–O7", "Si5–O6"], "free_energy_at_25_C_kJ_per_mol": {"ωB97M-V": 86.4, "PBE0-D3(BJ)": 68.6, "r²SCAN-D4": 41.5, "LC-ωPBE-D3(BJ)": 106.2, "ωB97M-V in C-PCM": 82.9}, "energy_without_thermal_terms_by_ωB97M-V_kJ_per_mol": 25.8, "centre": "Ge2", "centre's_charge": 0.9, "centre's_neighbours": [{"atoms": "Ge2–Si5", "group": "SiH₃(O), which leaves", "length_ang": 2.499, "bond_order": 0.69, "charge": 0.54}, {"atoms": "Ge2–O1", "group": "OH₂", "length_ang": 2.03, "bond_order": 0.43, "charge": -0.71, "hydrogen_bonds_accepted": 0, "angle_from_the_leaving_atom": 96}, {"atoms": "Ge2–O3", "group": "OH", "length_ang": 1.858, "bond_order": 0.65, "charge": -0.77, "hydrogen_bonds_accepted": 2, "angle_from_the_leaving_atom": 114}, {"atoms": "Ge2–Si4", "group": "SiH₃", "length_ang": 2.398, "bond_order": 0.94, "charge": 0.44, "angle_from_the_leaving_atom": 131}, {"atoms": "Ge2–O6", "group": "O(O)(Si)", "length_ang": 1.946, "bond_order": 0.56, "charge": -0.55, "hydrogen_bonds_accepted": 0, "angle_from_the_leaving_atom": 59}], "other_changing_bonds": [{"atoms": "O3–H27", "length_ang": 1.394, "bond_order": 0.27}, {"atoms": "Si5–O6", "length_ang": 2.232, "bond_order": 0.26}, {"atoms": "O6–O7", "length_ang": 1.661, "bond_order": 0.68}, {"atoms": "F11–H27", "length_ang": 1.022, "bond_order": 0.54}]}, "the products' complex"], "barrier_at_25_C_kJ_per_mol": {"ωB97M-V": 86.4, "PBE0-D3(BJ)": 71.7, "r²SCAN-D4": 64.1, "LC-ωPBE-D3(BJ)": 106.2, "ωB97M-V in C-PCM": 83.6}}, "net_reaction": {"about": "That bond's reaction with the neutral reagent, between separate molecules in the continuum with no explicit water, each at 1 mol/L but for water, which is pure. The path's own products may differ from these, as by taking up water. Against eight measured equilibria, ωB97M-V's net reactions are 28 kJ/mol (109%) too favourable for the four in which HF replaces a borate's OH, and 6 (47%) off on average for the rest.", "smiles": "CC(=O)OO + [OH][Ge]([OH])([SiH3])[SiH3] >> CC(=O)O + [OH][Ge]([OH])([SiH3])[O][SiH3]", "free_energy_at_25_C_kJ_per_mol": {"ωB97M-V": -459.9, "PBE0-D3(BJ)": -435.8, "r²SCAN-D4": -442.7, "LC-ωPBE-D3(BJ)": -454.0, "CCSD(T)": -465.9, "ωB97M-V in C-PCM": -458.5}, "energy_without_thermal_terms_by_ωB97M-V_kJ_per_mol": -467.0}, "other_saddles_or_held_points": {"about": "These are the structures' own B3LYP-D4 energies, with no thermal terms, above the reactants' complex. None is on the paths above.", "list": [{"between": ["intermediate 2", "an adduct"], "is_a_saddle": true, "energy_kJ_per_mol": 45.7, "changing_bonds_ang": ["Ge–O 2.88", "Ge–O 3.08"]}, {"between": ["the reactants' complex", "an adduct"], "is_a_saddle": true, "energy_kJ_per_mol": 61.0, "changing_bonds_ang": ["Ge–O 2.91"]}, {"between": ["intermediate 1", "an adduct"], "is_a_saddle": true, "energy_kJ_per_mol": 73.7, "changing_bonds_ang": ["Ge–O 2.73", "Si–O 2.43"]}]}, "starts_in_the_search": 6769, "series": ["Ge–SiH₃, with OH or SiH₃ on the centre, in which what changes is the number of SiH₃ groups on the centre", "Ge(SiH₃)–SiH₃, with H or OH on the centre, in which what changes is the number of OH groups on the centre", "Ge(SiH₃)–SiH₃, with OH or F on the centre, in which what changes is the number of F groups on the centre", "M(OH)₂ with two M′H₃ groups, one of which leaves, in which what changes is the elements M and M′", "Ge(SiH₃)(OH)₂–SiH₃ with each etchant"], "structures_ang": {"the separate cluster": ["O -0.869 -1.745 0.795", "Ge -0.064 -0.153 0.389", "O 0.074 0.758 1.970", "Si 2.197 -0.765 -0.128", "Si -1.464 1.079 -1.136", "H -1.830 -1.659 0.901", "H -0.764 1.171 2.234", "H 2.761 -1.532 1.010", "H 2.994 0.466 -0.354", "H 2.204 -1.599 -1.355", "H -0.835 2.392 -1.423", "H -1.609 0.303 -2.392", "H -2.795 1.282 -0.510"], "the reactants' complex": ["O -0.143 -1.704 -0.466", "Ge -1.580 -0.612 -0.171", "O -0.835 0.747 0.853", "Si -2.160 0.255 -2.337", "Si -3.131 -1.650 1.351", "O 2.124 -0.486 -0.749", "O 2.043 0.300 -1.937", "C 1.572 1.553 -1.732", "C 1.667 2.359 -2.989", "O 1.150 1.944 -0.663", "F -2.262 2.394 1.993", "O 0.690 -0.422 2.931", "O 3.048 0.473 1.742", "O 0.360 -2.921 1.888", "H 0.064 -2.246 0.345", "H -0.095 1.191 0.378", "H -3.021 1.448 -2.150", "H -2.895 -0.796 -3.082", "H -0.917 0.621 -3.057", "H -3.342 -3.053 0.920", "H -4.411 -0.903 1.305", "H -2.555 -1.603 2.716", "H 1.212 -0.948 -0.693", "H 2.517 3.052 -2.878", "H 1.831 1.727 -3.871", "H 0.748 2.950 -3.100", "H -1.689 1.734 1.521", "H 0.079 0.013 2.298", "H 1.577 -0.129 2.618", "H 2.778 0.236 0.829", "H 3.842 -0.057 1.911", "H 0.535 -2.061 2.354", "H 1.199 -3.405 1.920"], "saddle 1": ["O -1.755 -0.358 0.811", "Ge -1.466 1.353 0.196", "O -2.906 1.581 -0.976", "Si -1.806 2.840 2.062", "Si 0.462 1.391 -1.225", "O 1.087 0.025 0.841", "O 2.496 -0.174 0.676", "C 2.829 -1.351 0.177", "C 4.312 -1.512 0.022", "O 2.017 -2.227 -0.126", "F -3.114 0.015 -2.803", "O 0.669 -0.259 3.450", "O -0.564 -2.295 -0.304", "O -1.184 -1.923 -2.768", "H 0.434 -2.151 -0.177", "H -3.764 1.705 -0.536", "H -1.691 4.241 1.589", "H -3.153 2.597 2.635", "H -0.758 2.551 3.070", "H 1.556 2.196 -0.643", "H 0.873 0.097 -1.802", "H -0.039 2.198 -2.387", "H -2.606 -0.489 1.260", "H 4.632 -2.390 0.603", "H 4.857 -0.622 0.358", "H 4.533 -1.709 -1.038", "H -3.040 0.677 -2.028", "H 0.390 0.616 3.757", "H 0.825 -0.141 2.467", "H -0.780 -2.163 -1.301", "H -1.059 -1.541 0.192", "H -1.864 -1.213 -2.799", "H -0.423 -1.564 -3.251"], "intermediate 1": ["O -1.708 -0.256 1.202", "Ge -1.400 1.349 0.300", "O -2.853 1.263 -0.865", "Si -1.954 3.083 1.894", "Si 0.566 1.353 -1.161", "O 1.250 0.387 0.412", "O 2.646 0.049 0.249", "C 2.867 -1.251 0.065", "C 4.329 -1.550 -0.081", "O 1.987 -2.101 0.033", "F -2.844 -0.002 -2.904", "O 0.433 -0.202 2.977", "O -0.626 -2.185 -0.023", "O -1.268 -2.161 -2.497", "H 0.369 -2.027 0.026", "H -3.717 1.218 -0.423", "H -1.016 2.982 3.041", "H -1.809 4.412 1.249", "H -3.350 2.905 2.370", "H 1.588 2.413 -0.940", "H 0.983 0.197 -2.002", "H -0.242 2.090 -2.241", "H -1.148 -0.275 2.015", "H 4.630 -2.209 0.748", "H 4.938 -0.638 -0.072", "H 4.479 -2.098 -1.023", "H -2.854 0.538 -2.027", "H 0.498 0.589 3.532", "H 0.864 0.047 2.125", "H -0.897 -2.173 -1.016", "H -1.105 -1.398 0.468", "H -1.772 -2.952 -2.745", "H -1.862 -1.399 -2.688"], "saddle 2": ["O -1.707 -0.175 1.295", "Ge -1.411 1.329 0.193", "O -2.978 1.157 -0.841", "Si -1.916 3.198 1.670", "Si 0.500 1.087 -1.512", "O 1.138 0.563 0.114", "O 2.599 0.233 0.107", "C 2.845 -1.072 0.166", "C 4.318 -1.357 0.153", "O 1.984 -1.940 0.223", "F -3.290 -0.491 -2.539", "O 0.559 0.136 2.942", "O -0.631 -2.171 0.219", "O -1.332 -2.308 -2.240", "H 0.355 -1.980 0.234", "H -3.806 1.260 -0.345", "H -3.274 3.063 2.262", "H -0.908 3.231 2.760", "H -1.843 4.472 0.907", "H 0.964 2.497 -1.631", "H 1.492 0.196 -2.204", "H -0.583 0.995 -2.570", "H -1.117 -0.107 2.081", "H 4.560 -1.974 1.031", "H 4.918 -0.439 0.158", "H 4.543 -1.945 -0.751", "H -3.148 0.227 -1.796", "H 0.918 -0.730 3.191", "H 0.923 0.305 2.051", "H -0.912 -2.219 -0.770", "H -1.122 -1.350 0.666", "H -0.595 -2.047 -2.815", "H -2.040 -1.644 -2.407"], "the products' complex": ["O -1.545 -0.384 0.750", "Ge -1.768 0.196 -0.950", "O -1.980 1.975 -0.922", "Si -3.515 -0.870 -2.184", "Si 1.093 0.713 -2.296", "O -0.131 -0.141 -1.600", "O 2.721 0.438 1.648", "C 3.232 -0.192 0.720", "C 4.561 0.159 0.119", "O 2.659 -1.241 0.168", "F -0.193 3.195 0.777", "O 0.164 1.235 2.083", "O 0.481 -2.119 1.273", "O -3.874 -1.035 1.934", "H 0.290 -2.992 0.897", "H -1.343 2.441 -0.335", "H -4.800 -0.548 -1.526", "H -3.470 -0.341 -3.566", "H -3.246 -2.325 -2.156", "H 1.823 1.517 -1.286", "H 2.023 -0.255 -2.923", "H 0.567 1.631 -3.338", "H -2.400 -0.604 1.214", "H 4.957 1.078 0.566", "H 4.449 0.282 -0.969", "H 5.263 -0.673 0.285", "H 0.002 2.345 1.368", "H 1.064 0.858 1.919", "H -0.478 0.596 1.678", "H -0.301 -1.557 1.048", "H 1.788 -1.513 0.624", "H -4.348 -0.262 2.280", "H -3.746 -1.609 2.707"], "saddle 3": ["O -2.844 -2.252 -1.820", "Ge -1.846 -1.249 -0.649", "O -0.422 -0.836 -1.916", "Si -3.253 0.663 -0.306", "Si -0.865 -2.778 0.934", "O -0.380 0.473 0.660", "O 0.819 -0.196 1.064", "C 1.214 0.088 2.324", "C 2.486 -0.638 2.650", "O 0.614 0.845 3.058", "F 2.780 2.690 -0.207", "O 0.440 2.525 -0.324", "O 2.986 0.068 -0.959", "O -0.159 1.508 -2.726", "H -2.505 -3.151 -1.953", "H -0.452 -1.424 -2.693", "H -2.506 1.905 -0.602", "H -4.431 0.543 -1.199", "H -3.684 0.639 1.111", "H -0.882 -2.190 2.291", "H 0.512 -3.114 0.505", "H -1.709 -3.999 0.905", "H 0.033 1.536 0.183", "H 2.461 -0.949 3.703", "H 2.642 -1.503 1.994", "H 3.323 0.067 2.515", "H 0.023 2.029 -1.898", "H 1.657 2.643 -0.239", "H -0.004 3.290 0.073", "H 3.015 1.021 -0.724", "H 2.261 -0.268 -0.406", "H -0.331 0.161 -2.271", "H -0.994 1.853 -3.080"], "intermediate 2": ["O -1.784 -1.413 0.425", "Ge -0.090 -0.714 -0.804", "O 0.726 -0.292 0.830", "Si -1.471 1.057 -1.666", "Si 0.190 -2.991 -1.514", "O 1.561 -0.197 -1.784", "O 1.695 1.223 -1.992", "C 2.424 1.852 -1.053", "C 2.668 3.281 -1.427", "O 2.826 1.304 -0.040", "F 1.141 -1.912 2.575", "O -0.551 1.803 2.143", "O -1.208 -3.277 2.290", "O -2.955 0.570 1.788", "H -2.267 -0.693 0.921", "H 1.587 0.140 0.626", "H -1.145 2.321 -0.964", "H -2.899 0.721 -1.460", "H -1.192 1.191 -3.116", "H 0.039 -3.889 -0.345", "H 1.526 -3.170 -2.129", "H -0.868 -3.280 -2.513", "H -1.589 -2.121 1.099", "H 2.558 3.908 -0.531", "H 3.708 3.364 -1.783", "H 1.989 3.616 -2.222", "H 0.962 -1.240 1.828", "H -0.060 1.084 1.682", "H -0.440 2.581 1.575", "H -1.054 -4.134 1.863", "H -0.313 -2.937 2.502", "H -3.559 1.111 1.257", "H -2.155 1.135 1.939"], "saddle 4": ["O -1.851 -1.493 0.535", "Ge -0.509 -0.465 -0.589", "O 0.381 0.117 0.935", "Si -1.968 1.237 -1.441", "Si 0.515 -2.462 -1.688", "O 1.056 -0.297 -1.733", "O 1.964 0.992 -2.257", "C 2.589 1.624 -1.300", "C 3.512 2.701 -1.819", "O 2.475 1.389 -0.094", "F 1.045 -1.435 2.665", "O -1.183 1.852 2.412", "O -0.741 -3.384 1.986", "O -3.173 0.020 2.192", "H -2.391 -0.922 1.180", "H 1.208 0.575 0.609", "H -1.221 2.517 -1.369", "H -3.215 1.316 -0.647", "H -2.273 0.905 -2.854", "H -0.417 -3.536 -1.221", "H 1.851 -2.823 -1.163", "H 0.461 -2.496 -3.166", "H -1.461 -2.256 1.069", "H 3.342 3.621 -1.240", "H 4.547 2.370 -1.641", "H 3.370 2.891 -2.890", "H 0.765 -0.783 1.928", "H -0.553 1.307 1.883", "H -1.304 2.665 1.899", "H -0.338 -4.077 1.439", "H 0.010 -2.845 2.316", "H -3.955 0.399 1.763", "H -2.539 0.777 2.302"]}, "run_times": ["search by a learned potential (OrbMol-v2) plus a model of solvation (33 atoms): 935 s on 32 vCPUs (Intel Xeon).", "convergence of saddles, with the descents to their ends, by B3LYP-D4 in C-PCM water, in PySCF, 6 runs (33 atoms): 639 to 3,016 s each on 16 vCPUs (AMD EPYC).", "relaxation of the lowest candidates by B3LYP-D4 in C-PCM water, in PySCF, 4 runs (33 atoms): 700 to 816 s each on 16 vCPUs (AMD EPYC).", "vibrations by B3LYP-D4 in C-PCM water, in PySCF, 8 runs (33 atoms): 1,088 to 1,326 s each on 32 vCPUs (AMD EPYC, Intel Xeon).", "def2-TZVPD single points in PySCF, in four functionals in SMD water, and in ωB97M-V also in C-PCM and a vacuum, 10 runs (33 atoms): 852 to 1,744 s each on 8 vCPUs (AMD EPYC, Intel Xeon).", "search by a learned potential (OrbMol-v2) plus a model of solvation, 3 runs (13 to 20 atoms): 35 to 1,059 s each on 16 vCPUs (AMD EPYC).", "relaxation of the lowest candidates by B3LYP-D4 in C-PCM water, in PySCF, 5 runs (8 to 20 atoms): 30 to 468 s each on 4 vCPUs (AMD EPYC).", "vibrations by B3LYP-D4 in C-PCM water, in PySCF, 3 runs (13 to 20 atoms): 110 to 291 s each on 16 vCPUs (AMD EPYC, Intel Xeon).", "search by a learned potential (OrbMol-v2) plus a model of solvation, 2 runs (8 to 9 atoms): 22 to 279 s each on 4 vCPUs (AMD EPYC).", "vibrations by B3LYP-D4 in C-PCM water, in PySCF, 2 runs (8 to 9 atoms): 50 to 58 s each on 4 vCPUs (AMD EPYC).", "def2-TZVPD single points in PySCF, in four functionals in SMD water, and in ωB97M-V also in C-PCM and a vacuum, 5 runs (8 to 20 atoms): 44 to 372 s each on 4 vCPUs (AMD EPYC)."]}